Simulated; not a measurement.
{"formula": "Ba3MnTa2O9", "space_group": "P-3m1", "property": "phonon spectrum", "method": {"name": "harmonic phonons by finite displacements in r²SCAN+U", "program": "The DFT code for the forces and phonopy 4.13 for the interpolation, with our own scripts for the force constants and sums", "known_error": "In our tests of r²SCAN on magnetic insulators, mostly with a U, the highest optical frequency at Γ, without any longitudinal shift, was typically 1% from the measured one and at worst 35% (17 crystals), and the entropy, which lacks the spins' part, up to 22% too low (4)."}, "notes": ["The force constants are from frozen waves at 6 distinct wavevectors, on a superlattice that is at least 11 Å across.", "Its magnetic state has less symmetry than its space group, as has any distortion that comes with it, which can split modes, and where it makes two kinds of one named point, the softer is listed.", "The LO–TO splitting is from Born charges and ε∞ found by perturbation theory with PBEsol+U, on the crystal as relaxed in PBEsol+U, with a U of 3.9 eV on Mn, so the longitudinal modes and the highest frequency are less sure than the rest.", "The optical frequencies at Γ are without the shift of the longitudinal modes.", "The sums over the modes are given whether or not the crystal survives to each temperature, and leave out anharmonicity, thermal expansion and the spins' part.", "An instability between the calculated wavevectors could be missed, as could a weak one to a uniform strain.", "The Debye temperature is that of a Debye spectrum with the same mean frequency, and can lie far from the usual one, which rests on the sound waves.", "The dispersion's lines are in the reciprocal axes of the conventional cell, and run from Γ up to the wave that doubles the primitive cell. A point with * is interpolated, which is least sure for the lowest branches, and can make a real mode imaginary. At ζ = 0 the longitudinal modes have their shift for that direction. The moments make some equivalent directions unlike. Each line is only one of those, and its indices don't say which.", "The values leave out spin–orbit coupling.", "The remaining notes are on the crystal's structure and ground state.", "In our tests on oxides of divalent Mn or Ni, the gap in r²SCAN with a U was mostly too narrow, by up to 1.8 eV.", "r²SCAN+U can choose the wrong magnetic order, or give one to a crystal that really has none."], "values": {"has_imaginary_modes": false, "highest_frequency_cm-1": 825, "optical_frequencies_at_gamma_cm-1": [94, 94, 94, 96, 102, 102, 119, 123, 123, 130, 141, 141, 146, 146, 151, 178, 178, 197, 205, 219, 219, 243, 243, 246, 246, 249, 272, 359, 359, 401, 401, 411, 419, 512, 512, 554, 572, 572, 614, 614, 798, 814], "highest_longitudinal_frequency_at_gamma_cm-1": 816, "frequencies_at_zone_boundary_cm-1": {"A": [55, 55, 71, 71, 93, 93, 93, 94, 111, 111, 111, 115, 125, 130, 130, 143, 144, 158, 181, 201, 201, 207, 207, 240, 245, 257, 257, 276, 276, 330, 330, 401, 407, 407, 412, 431, 504, 504, 581, 581, 611, 611, 700, 779, 825], "M": [76, 77, 81, 88, 88, 91, 91, 93, 109, 117, 126, 129, 144, 146, 155, 168, 177, 184, 204, 207, 211, 219, 223, 237, 247, 271, 304, 306, 332, 332, 350, 352, 364, 418, 428, 443, 495, 506, 521, 587, 607, 623, 741, 785, 798], "L": [81, 84, 86, 86, 89, 94, 95, 95, 111, 114, 132, 147, 149, 150, 153, 174, 178, 183, 190, 197, 207, 224, 225, 234, 239, 274, 276, 301, 313, 335, 360, 361, 372, 417, 420, 436, 498, 502, 533, 573, 614, 627, 729, 784, 799]}, "dispersion_cm-1": {"(ζ, 0, 0)": {"ζ = 0": [0, 0, 0, 94, 95, 95, 96, 102, 104, 119, 123, 130, 133, 141, 141, 146, 146, 151, 178, 197, 205, 216, 219, 236, 243, 246, 246, 249, 272, 359, 359, 401, 401, 403, 411, 419, 512, 553, 554, 572, 572, 614, 700, 798, 814], "ζ = 1/4*": [49, 49, 86, 88, 91, 92, 96, 101, 102, 121, 123, 131, 131, 145, 150, 157, 169, 181, 185, 197, 202, 215, 226, 229, 242, 256, 261, 290, 294, 349, 352, 378, 392, 412, 422, 431, 504, 523, 537, 578, 604, 612, 719, 794, 806], "ζ = 1/2": [76, 77, 81, 88, 88, 91, 91, 93, 109, 117, 126, 129, 144, 146, 155, 168, 177, 184, 204, 207, 211, 219, 223, 237, 247, 271, 304, 306, 332, 332, 350, 352, 364, 418, 428, 443, 495, 506, 521, 587, 607, 623, 741, 785, 798]}, "(ζ, ζ, 0)": {"ζ = 0": [0, 0, 0, 94, 95, 95, 96, 102, 104, 119, 123, 130, 133, 141, 141, 146, 146, 151, 178, 197, 205, 216, 219, 236, 243, 246, 246, 249, 272, 359, 359, 401, 401, 403, 411, 419, 512, 553, 554, 572, 572, 614, 700, 798, 814], "ζ = 1/3*": [79, 80, 80, 84, 88, 88, 96, 100, 100, 122, 128, 128, 155, 155, 160, 164, 176, 176, 201, 201, 207, 239, 239, 248, 259, 306, 307, 307, 329, 329, 336, 340, 340, 430, 430, 438, 493, 516, 516, 586, 586, 631, 751, 789, 789], "ζ = 1/2": [76, 77, 81, 88, 88, 91, 91, 93, 109, 117, 126, 129, 144, 146, 155, 168, 177, 184, 204, 207, 211, 219, 223, 237, 247, 271, 304, 306, 332, 332, 350, 352, 364, 418, 428, 443, 495, 506, 521, 587, 607, 623, 741, 785, 798]}, "(0, 0, ζ)": {"ζ = 0": [0, 0, 0, 95, 95, 95, 96, 102, 102, 123, 123, 130, 136, 141, 141, 146, 146, 151, 178, 178, 205, 219, 219, 233, 243, 243, 246, 246, 249, 359, 359, 401, 401, 403, 411, 425, 512, 512, 572, 572, 614, 614, 680, 798, 816], "ζ = 1/4*": [34, 34, 66, 84, 84, 94, 106, 107, 108, 108, 114, 114, 127, 127, 132, 147, 148, 170, 186, 187, 188, 216, 216, 238, 247, 251, 251, 258, 258, 347, 347, 404, 404, 405, 407, 430, 507, 508, 576, 577, 613, 613, 689, 788, 821], "ζ = 1/2": [55, 55, 71, 71, 93, 93, 93, 94, 111, 111, 111, 115, 125, 130, 130, 143, 144, 158, 181, 201, 201, 207, 207, 240, 245, 257, 257, 276, 276, 330, 330, 401, 407, 407, 412, 431, 504, 504, 581, 581, 611, 611, 700, 779, 825]}}, "density_of_states": {"bin_width_cm-1": 50, "percent_of_modes": [1, 15, 15, 12, 12, 6, 7, 5, 7, 1, 5, 3, 4, 0, 2, 3, 1]}, "mean_frequency_cm-1": 293, "mean_frequency_by_element_cm-1": {"Ba": 104, "Mn": 195, "Ta": 181, "O": 391}, "debye_temperature_of_the_mean_frequency_K": 561, "widest_gap_cm-1": 50, "branch_groups": [{"branches": 36, "range_cm-1": [0, 443], "kinetic_energy_percent": {"O": 51, "Ba": 25, "Ta": 16}}, {"branches": 6, "range_cm-1": [493, 631], "kinetic_energy_percent": {"O": 97}}, {"branches": 1, "range_cm-1": [680, 751], "kinetic_energy_percent": {"O": 95}}, {"branches": 2, "range_cm-1": [779, 825], "kinetic_energy_percent": {"O": 99}}], "zero_point_energy_meV_per_atom": 54.4, "vibrational_free_energy_meV_per_atom": {"50 K": 54, "100 K": 52, "200 K": 39, "298 K": 17, "600 K": -87, "1000 K": -283}, "vibrational_entropy_J_per_K_mol_atoms": {"50 K": 2.1, "100 K": 7.4, "200 K": 17.3, "298 K": 24.9, "600 K": 40.4, "1000 K": 52.7}, "isochoric_heat_capacity_J_per_K_mol_atoms": {"50 K": 4.7, "100 K": 10.9, "200 K": 17.4, "298 K": 20.5, "600 K": 23.6, "1000 K": 24.4}, "isochoric_specific_heat_at_298_K_J_per_g_K": 0.316, "mean_on_site_force_constant_N_per_m": {"Ba": 103, "Mn": 133, "Ta": 498, "O": 180}, "rms_displacement_along_one_axis_at_298_K_Å": {"Ba": 0.08, "Mn": 0.071, "Ta": 0.055, "O": 0.09}, "rms_displacement_along_one_axis_at_0_K_Å": {"Ba": 0.036, "Mn": 0.042, "Ta": 0.026, "O": 0.06}, "rms_displacement_by_axis_at_298_K_Å": {"Ba": {"c": 0.08, "perpendicular to c": 0.08}, "Mn": {"c": 0.071, "perpendicular to c": 0.071}, "Ta": {"c": 0.053, "perpendicular to c": 0.056}, "O": {"c": 0.09, "perpendicular to c": 0.09}}}, "structure": {"cell": {"a": 5.827, "c": 7.175}, "sites": [["Ba", "1a", 0, 0, 0], ["Ba", "2d", "1/3", "2/3", 0.3375], ["Mn", "1b", 0, 0, 0.5], ["Ta", "2d", "1/3", "2/3", 0.8272], ["O", "3e", 0.5, 0, 0], ["O", "6i", 0.1741, 0.8259, 0.68]], "relaxed_in": "r²SCAN+U (U = 1.7 eV on Mn)", "starting_structure": "a calculated one from the Materials Project"}, "ground_state": {"method": "r²SCAN+U", "program": "dft", "energy_above_hull_meV_per_atom": 0, "magnetic_order": "antiferromagnetic"}, "notes_on_the_results": {"notes": ["The zone's boundary is listed only where a wave doubles the cell. The softest mode there has 47% of its kinetic energy on Ba, 41% on Ta and 12% on O, and moves the atoms mostly perpendicular to c. Ba moves furthest.", "The forces are those of its calculated antiferromagnetic order at 0 K."]}, "run_times": {"this_property": ["r²SCAN+U single point, 132 runs (spin-polarised): from 21 s (30 atoms, 64 k-points) to 72 s (60 atoms, 32 k-points) on 16 vCPUs (AMD EPYC), summing to 99 min.", "PBEsol+U single point (30 atoms, 24 k-points, spin-polarised): 24 s on 4 vCPUs (AMD EPYC).", "PBEsol+U single point (30 atoms, 90 k-points, spin-polarised): 16 s on 16 vCPUs (AMD EPYC).", "PBEsol+U relaxation (30 atoms, 24 k-points, spin-polarised, 5 steps): 16 s on 16 vCPUs (AMD EPYC).", "PBEsol+U single point with band energies, 3 runs (30 atoms, 90 k-points, spin-polarised): from 25 s (bands at 20 k-points) to 40 s (bands at 73 k-points) on 16 vCPUs (AMD EPYC), summing to 91 s.", "PBEsol+U DFPT permittivity and Born charges with their ground state (30 atoms, 36 k-points, further k-points of its own for the field's response, spin-polarised): 69 s on 16 vCPUs (AMD EPYC).", "phonopy, phonon spectrum and thermal properties from given force constants (15 atoms): 19 s on 4 vCPUs (Intel Xeon).", "phonopy, phonon density of states from given force constants (15 atoms): 8 s on 4 vCPUs (Intel Xeon).", "phonopy, phonon dispersion from given force constants (15 atoms): 2 s on 4 vCPUs (Intel Xeon).", "Together these used 27 vCPU-hours."]}}